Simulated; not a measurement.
{"formula": "Zn4OS3", "space_group": "P-43m", "property": "orbital make-up of the electronic states", "method": {"name": "r²SCAN, with Löwdin's projections of the states", "program": "our DFT code", "known_error": "In our tests on 61 crystals, our DFT code and VASP agreed within 0.05 eV on a centre and 1 point on a share nine times in ten, but another choice of orbitals often changes a share by 10 to 60% of itself, and typically moves a centre by 0.1 eV, or by 0.3 for an early metal's d and 0.7 for a metal's p."}, "notes": ["Our DFT code projects the states on free atoms' orbitals, made orthogonal by Löwdin's method, and our own script averages over energy, so counts and shares are approximate.", "A shell's centre is the mean energy of the middle 80% of its filled states, over all its element's atoms, and its marks are the means around their 10% and 90% points. Its count includes its share of the bonds, so a formally empty shell has one too.", "What a shell has below the lowest energy that is counted, as in the 2s bands of N, O and F, is left out, so its count can be short.", "In our tests against measurement (in arXiv:1505.05245 and arXiv:2007.11150), r²SCAN put the d states of Zn and Cd 1.6 to 3.2 eV too high.", "Energies are from the valence-band top, and states are counted down to −12 eV, or −17 for Zn 3d. A shell may have gaps between its marks, so its centre is a mean and needn't be a level. Weight in a distant band can pull a mark far out, and the centre too.", "The shares of the highest filled and the lowest empty state are means over any states that are degenerate with them. Those within 0.3 eV can differ, since a flatter band nearby can outweigh that state.", "The remaining notes are on the crystal's structure and ground state.", "The gap of an oxide of Zn, Cd, In or tetravalent Sn in r²SCAN is often half the real one."], "caution": "Some of these results are doubtful; see the notes after them.", "structure": {"cell": {"a": 5.178}, "sites": [["Zn", "4e", 0.2276, 0.2276, 0.2276], ["O", "1a", 0, 0, 0], ["S", "3c", 0, 0.5, 0.5]], "relaxed_in": "r²SCAN", "starting_structure": "a calculated one from the Open Quantum Materials Database"}, "values": {"filled_shells": {"Zn 3d": {"electrons_per_atom": 10.0, "centre_eV": -6.03, "lower_mark_eV": -6.5, "upper_mark_eV": -4.8}, "O 2p": {"electrons_per_atom": 5.4, "centre_eV": -3.55, "lower_mark_eV": -6.5, "upper_mark_eV": -1.8}, "S 3p": {"electrons_per_atom": 5.2, "centre_eV": -2.58, "lower_mark_eV": -5.9, "upper_mark_eV": -0.5}}, "shares_within_0.3_eV_of_the_valence_band_top_percent": {"S 3p": 79, "Zn 3d": 10, "O 2p": 9, "the rest": 2}, "shares_within_0.3_eV_of_the_conduction_band_bottom_percent": {"S 3p": 5, "O 2p": 2, "Zn 3d": 1, "the rest": 92}, "shares_of_the_highest_filled_state_percent": {"S 3p": 78, "O 2p": 10, "Zn 3d": 10, "the rest": 1}, "shares_of_the_lowest_empty_state_percent": {"Zn 3d": 1, "the rest": 99}}, "ground_state": {"method": "r²SCAN", "program": "our DFT code", "energy_above_hull_meV_per_atom": 79, "magnetic_order": "none"}, "notes_on_the_results": {"notes": ["The rest of the states lies in shells that aren't named, such as most elements' outer s, or in no orbital, as between the atoms. At the conduction-band bottom it is so large that the named shells are a poor description. Most metals' empty p shells aren't projected on, so their neighbours' counts and shares take in part of that weight."]}, "run_times": {"this_property": ["Our DFT code, r²SCAN single point with density of states (8 atoms, 5×5×5 k-mesh, 11×11×11 k-mesh for the density of states): 13 s on 4 vCPUs (AMD EPYC)."]}}